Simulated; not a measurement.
{"series": "A free film of antipolar orthorhombic (Pbca) HfO2 with (100) faces, 6 layers of cations thick, at its crystal's own lattice, with n × (HF taken up) on each face of the cell", "what_changes": "the number n", "about": "These values are gathered from the members' own records, and the series may have further members that aren't given here. A pair of members is compared in the methods that have both. The methods disagree on it if two put it in opposite orders, each by more than any stated margin, and it's otherwise too close to tell if one is within that margin. Signs are counted likewise. A percentage is null where the mean size is within the margin. Agreement between methods doesn't show that they're right.", "quantities": [{"quantity": "the mean surface energy of its two faces, against free HF at 0 K, in J/m²", "methods_and_checks": ["Single points, in VASP unless another code is named, on r²SCAN+rVV10 structures that the learned potential PET-MAD searched, at 0 K with static nuclei. One-shot HSE06 is HSE06's energy and levels on r²SCAN+rVV10's orbitals, without self-consistency. It hasn't been checked against measurements. A search with twice the effort, from another seed, found a lower form, by over 0.02 J/m², in 3 of 34 films with an ending or moved ions that keep their phase. The largest gain was 0.09 J/m², or 8% of their mean surface energy. The records give the forms so found, but a film with no such start may have missed as much."], "members": [{"member": "n = 1", "note": "The bare film that its change counts from is only metastable, 0.37 J/m² over one that has left the phase, in r²SCAN+rVV10.", "r²SCAN+rVV10": 0.792, "r²SCAN": 0.599, "PBEsol": 0.544, "LDA": 0.556, "one-shot HSE06": 0.552, "HSE06": 0.545}, {"member": "n = 2", "note": "It lies on another cut of the crystal than the one that breaks the fewest bonds, on which it ended higher or left its phase. Like films may lie on either cut, and a difference between them can be mainly due to that. The bare film that its change counts from lies on another cut of the crystal, so that change includes rearranging the film from one cut to the other. The bare film that its change counts from is only metastable, 0.37 J/m² over one that has left the phase, in r²SCAN+rVV10.", "r²SCAN+rVV10": -0.9, "r²SCAN": -1.01, "PBEsol": -0.856, "LDA": -1.097, "one-shot HSE06": -0.876, "HSE06": -0.881}], "agreement": {"margin": 0.02, "all methods": {"on_each_member's_sign": {"agree": 2, "disagree": 0}, "on_each_pair's_order": {"agree": 1, "disagree": 0}}, "r²SCAN against r²SCAN+rVV10": {"on_each_member's_sign": {"agree": 2, "disagree": 0}, "on_each_pair's_order": {"agree": 1, "disagree": 0}, "mean_difference": -0.152, "mean_absolute_difference_as_percent_of_the_mean_size": 17.9, "mean_absolute_difference_in_changes_between_members_as_percent_of_their_mean_size": 4.9}, "PBEsol against r²SCAN+rVV10": {"on_each_member's_sign": {"agree": 2, "disagree": 0}, "on_each_pair's_order": {"agree": 1, "disagree": 0}, "mean_difference": -0.102, "mean_absolute_difference_as_percent_of_the_mean_size": 17.3, "mean_absolute_difference_in_changes_between_members_as_percent_of_their_mean_size": 17.3}, "LDA against r²SCAN+rVV10": {"on_each_member's_sign": {"agree": 2, "disagree": 0}, "on_each_pair's_order": {"agree": 1, "disagree": 0}, "mean_difference": -0.216, "mean_absolute_difference_as_percent_of_the_mean_size": 25.6, "mean_absolute_difference_in_changes_between_members_as_percent_of_their_mean_size": 2.3}, "one-shot HSE06 against r²SCAN+rVV10": {"on_each_member's_sign": {"agree": 2, "disagree": 0}, "on_each_pair's_order": {"agree": 1, "disagree": 0}, "mean_difference": -0.108, "mean_absolute_difference_as_percent_of_the_mean_size": 15.6, "mean_absolute_difference_in_changes_between_members_as_percent_of_their_mean_size": 15.6}, "HSE06 against r²SCAN+rVV10": {"on_each_member's_sign": {"agree": 2, "disagree": 0}, "on_each_pair's_order": {"agree": 1, "disagree": 0}, "mean_difference": -0.114, "mean_absolute_difference_as_percent_of_the_mean_size": 15.7, "mean_absolute_difference_in_changes_between_members_as_percent_of_their_mean_size": 15.7}}}, {"quantity": "the film's energy over the compound's usual crystal, against free HF at 0 K, in meV per cation", "methods_and_checks": ["Single points, in VASP unless another code is named, on r²SCAN+rVV10 structures that the learned potential PET-MAD searched, at 0 K with static nuclei. One-shot HSE06 is HSE06's energy and levels on r²SCAN+rVV10's orbitals, without self-consistency. It hasn't been checked against measurements. A search with twice the effort, from another seed, found a lower form, by over 0.02 J/m², in 3 of 34 films with an ending or moved ions that keep their phase. The largest gain was 0.09 J/m², or 8% of their mean surface energy. The records give the forms so found, but a film with no such start may have missed as much."], "members": [{"member": "n = 1", "note": "The bare film that its change counts from is only metastable, 0.37 J/m² over one that has left the phase, in r²SCAN+rVV10.", "r²SCAN+rVV10": 240.7, "r²SCAN": 208.0, "PBEsol": 191.0, "LDA": 181.1, "one-shot HSE06": 208.0, "HSE06": 206.8}, {"member": "n = 2", "note": "It lies on another cut of the crystal than the one that breaks the fewest bonds, on which it ended higher or left its phase. Like films may lie on either cut, and a difference between them can be mainly due to that. The bare film that its change counts from lies on another cut of the crystal, so that change includes rearranging the film from one cut to the other. The bare film that its change counts from is only metastable, 0.37 J/m² over one that has left the phase, in r²SCAN+rVV10.", "r²SCAN+rVV10": -222.2, "r²SCAN": -232.2, "PBEsol": -191.9, "LDA": -271.1, "one-shot HSE06": -182.7, "HSE06": -183.1}], "agreement": {"margin": 3.0, "all methods": {"on_each_member's_sign": {"agree": 2, "disagree": 0}, "on_each_pair's_order": {"agree": 1, "disagree": 0}}, "r²SCAN against r²SCAN+rVV10": {"on_each_member's_sign": {"agree": 2, "disagree": 0}, "on_each_pair's_order": {"agree": 1, "disagree": 0}, "mean_difference": -21.3, "mean_absolute_difference_as_percent_of_the_mean_size": 9.2, "mean_absolute_difference_in_changes_between_members_as_percent_of_their_mean_size": 4.9}, "PBEsol against r²SCAN+rVV10": {"on_each_member's_sign": {"agree": 2, "disagree": 0}, "on_each_pair's_order": {"agree": 1, "disagree": 0}, "mean_difference": -9.7, "mean_absolute_difference_as_percent_of_the_mean_size": 17.3, "mean_absolute_difference_in_changes_between_members_as_percent_of_their_mean_size": 17.3}, "LDA against r²SCAN+rVV10": {"on_each_member's_sign": {"agree": 2, "disagree": 0}, "on_each_pair's_order": {"agree": 1, "disagree": 0}, "mean_difference": -54.3, "mean_absolute_difference_as_percent_of_the_mean_size": 23.4, "mean_absolute_difference_in_changes_between_members_as_percent_of_their_mean_size": 2.3}, "one-shot HSE06 against r²SCAN+rVV10": {"on_each_member's_sign": {"agree": 2, "disagree": 0}, "on_each_pair's_order": {"agree": 1, "disagree": 0}, "mean_difference": 3.4, "mean_absolute_difference_as_percent_of_the_mean_size": 15.6, "mean_absolute_difference_in_changes_between_members_as_percent_of_their_mean_size": 15.6}, "HSE06 against r²SCAN+rVV10": {"on_each_member's_sign": {"agree": 2, "disagree": 0}, "on_each_pair's_order": {"agree": 1, "disagree": 0}, "mean_difference": 2.6, "mean_absolute_difference_as_percent_of_the_mean_size": 15.8, "mean_absolute_difference_in_changes_between_members_as_percent_of_their_mean_size": 15.8}}}, {"quantity": "the film's gap, in eV", "methods_and_checks": ["Single points, in VASP unless another code is named, on r²SCAN+rVV10 structures that the learned potential PET-MAD searched, at 0 K with static nuclei. One-shot HSE06 is HSE06's energy and levels on r²SCAN+rVV10's orbitals, without self-consistency. The crystals' ionisation energies in HSE06, one-shot or self-consistent, against 9 from photoemission on oxides and GaN: 7% off on average (our mark is 10%), and 3 are too large in size; the changes between them are 71% off (mark 50%), and 24 of 27 go the right way. This missed our marks. A search with twice the effort, from another seed, found a lower form, by over 0.02 J/m², in 3 of 34 films with an ending or moved ions that keep their phase. The largest gain was 0.09 J/m², or 8% of their mean surface energy. The records give the forms so found, but a film with no such start may have missed as much. With hydrogen on the faces, the levels depend on which of several nearly tied arrangements is lowest. In 33 of our first 94 watered films with several forms, those within 0.1 eV of each other differed by over 0.5 eV in the vacuum's step, and by up to 1.9 eV, or 30% of an ionisation energy. One-shot gaps are wider than self-consistent ones by 10% in TiO2, 32% in CeO2, and within 5% of them in our other compounds that had both."], "members": [{"member": "n = 1", "note": "The bare film that its change counts from is only metastable, 0.37 J/m² over one that has left the phase, in r²SCAN+rVV10.", "r²SCAN+rVV10": 4.78, "one-shot HSE06": 6.06, "HSE06": 5.94}, {"member": "n = 2", "note": "It lies on another cut of the crystal than the one that breaks the fewest bonds, on which it ended higher or left its phase. Like films may lie on either cut, and a difference between them can be mainly due to that. The bare film that its change counts from lies on another cut of the crystal, so that change includes rearranging the film from one cut to the other. The bare film that its change counts from is only metastable, 0.37 J/m² over one that has left the phase, in r²SCAN+rVV10.", "r²SCAN+rVV10": 4.95, "one-shot HSE06": 6.23, "HSE06": 6.13}], "agreement": {"margin": 0.05, "all methods": {"on_each_member's_sign": {"agree": 2, "disagree": 0}, "on_each_pair's_order": {"agree": 1, "disagree": 0}}, "one-shot HSE06 against r²SCAN+rVV10": {"on_each_member's_sign": {"agree": 2, "disagree": 0}, "on_each_pair's_order": {"agree": 1, "disagree": 0}, "mean_difference": 1.28, "mean_absolute_difference_as_percent_of_the_mean_size": 26.3, "mean_absolute_difference_in_changes_between_members_as_percent_of_their_mean_size": 0.0}, "HSE06 against r²SCAN+rVV10": {"on_each_member's_sign": {"agree": 2, "disagree": 0}, "on_each_pair's_order": {"agree": 1, "disagree": 0}, "mean_difference": 1.17, "mean_absolute_difference_as_percent_of_the_mean_size": 24.0, "mean_absolute_difference_in_changes_between_members_as_percent_of_their_mean_size": 11.8}}}, {"quantity": "the crystal's ionisation energy through the film's faces, as their mean, in eV", "methods_and_checks": ["Single points, in VASP unless another code is named, on r²SCAN+rVV10 structures that the learned potential PET-MAD searched, at 0 K with static nuclei. One-shot HSE06 is HSE06's energy and levels on r²SCAN+rVV10's orbitals, without self-consistency. The crystals' ionisation energies in HSE06, one-shot or self-consistent, against 9 from photoemission on oxides and GaN: 7% off on average (our mark is 10%), and 3 are too large in size; the changes between them are 71% off (mark 50%), and 24 of 27 go the right way. This missed our marks. A search with twice the effort, from another seed, found a lower form, by over 0.02 J/m², in 3 of 34 films with an ending or moved ions that keep their phase. The largest gain was 0.09 J/m², or 8% of their mean surface energy. The records give the forms so found, but a film with no such start may have missed as much. With hydrogen on the faces, the levels depend on which of several nearly tied arrangements is lowest. In 33 of our first 94 watered films with several forms, those within 0.1 eV of each other differed by over 0.5 eV in the vacuum's step, and by up to 1.9 eV, or 30% of an ionisation energy. One-shot gaps are wider than self-consistent ones by 10% in TiO2, 32% in CeO2, and within 5% of them in our other compounds that had both."], "members": [{"member": "n = 1", "note": "The bare film that its change counts from is only metastable, 0.37 J/m² over one that has left the phase, in r²SCAN+rVV10.", "r²SCAN+rVV10": 8.41, "one-shot HSE06": 9.17, "HSE06": 9.22}, {"member": "n = 2", "note": "It lies on another cut of the crystal than the one that breaks the fewest bonds, on which it ended higher or left its phase. Like films may lie on either cut, and a difference between them can be mainly due to that. The bare film that its change counts from lies on another cut of the crystal, so that change includes rearranging the film from one cut to the other. The bare film that its change counts from is only metastable, 0.37 J/m² over one that has left the phase, in r²SCAN+rVV10.", "r²SCAN+rVV10": 6.91, "one-shot HSE06": 7.67, "HSE06": 7.67}], "agreement": {"margin": 0.05, "all methods": {"on_each_member's_sign": {"agree": 2, "disagree": 0}, "on_each_pair's_order": {"agree": 1, "disagree": 0}}, "one-shot HSE06 against r²SCAN+rVV10": {"on_each_member's_sign": {"agree": 2, "disagree": 0}, "on_each_pair's_order": {"agree": 1, "disagree": 0}, "mean_difference": 0.76, "mean_absolute_difference_as_percent_of_the_mean_size": 9.9, "mean_absolute_difference_in_changes_between_members_as_percent_of_their_mean_size": 0.0}, "HSE06 against r²SCAN+rVV10": {"on_each_member's_sign": {"agree": 2, "disagree": 0}, "on_each_pair's_order": {"agree": 1, "disagree": 0}, "mean_difference": 0.785, "mean_absolute_difference_as_percent_of_the_mean_size": 10.2, "mean_absolute_difference_in_changes_between_members_as_percent_of_their_mean_size": 3.3}}}, {"quantity": "the energy of the change from the bare film, against free HF at 0 K, in eV for each (HF taken up)", "methods_and_checks": ["Single points, in VASP unless another code is named, on r²SCAN+rVV10 structures that the learned potential PET-MAD searched, at 0 K with static nuclei. One-shot HSE06 is HSE06's energy and levels on r²SCAN+rVV10's orbitals, without self-consistency. It hasn't been checked against measurements. A search with twice the effort, from another seed, found a lower form, by over 0.02 J/m², in 3 of 34 films with an ending or moved ions that keep their phase. The largest gain was 0.09 J/m², or 8% of their mean surface energy. The records give the forms so found, but a film with no such start may have missed as much."], "members": [{"member": "n = 1", "note": "The bare film that its change counts from is only metastable, 0.37 J/m² over one that has left the phase, in r²SCAN+rVV10.", "r²SCAN+rVV10": -2.591, "r²SCAN": -2.483, "PBEsol": -2.305, "LDA": -2.645, "one-shot HSE06": -2.307, "HSE06": -2.308}, {"member": "n = 2", "note": "It lies on another cut of the crystal than the one that breaks the fewest bonds, on which it ended higher or left its phase. Like films may lie on either cut, and a difference between them can be mainly due to that. The bare film that its change counts from lies on another cut of the crystal, so that change includes rearranging the film from one cut to the other. The bare film that its change counts from is only metastable, 0.37 J/m² over one that has left the phase, in r²SCAN+rVV10.", "r²SCAN+rVV10": -2.684, "r²SCAN": -2.562, "PBEsol": -2.301, "LDA": -2.679, "one-shot HSE06": -2.325, "HSE06": -2.324}], "agreement": {"margin": 0.03, "all methods": {"on_each_member's_sign": {"agree": 2, "disagree": 0}, "on_each_pair's_order": {"agree": 0, "disagree": 0, "too_close_to_tell": 1}}, "r²SCAN against r²SCAN+rVV10": {"on_each_member's_sign": {"agree": 2, "disagree": 0}, "on_each_pair's_order": {"agree": 1, "disagree": 0}, "mean_difference": 0.115, "mean_absolute_difference_as_percent_of_the_mean_size": 4.4, "mean_absolute_difference_in_changes_between_members_as_percent_of_their_mean_size": 15.1}, "PBEsol against r²SCAN+rVV10": {"on_each_member's_sign": {"agree": 2, "disagree": 0}, "on_each_pair's_order": {"agree": 0, "disagree": 0, "too_close_to_tell": 1}, "mean_difference": 0.335, "mean_absolute_difference_as_percent_of_the_mean_size": 12.7, "mean_absolute_difference_in_changes_between_members_as_percent_of_their_mean_size": 104.3}, "LDA against r²SCAN+rVV10": {"on_each_member's_sign": {"agree": 2, "disagree": 0}, "on_each_pair's_order": {"agree": 1, "disagree": 0}, "mean_difference": -0.0245, "mean_absolute_difference_as_percent_of_the_mean_size": 1.1, "mean_absolute_difference_in_changes_between_members_as_percent_of_their_mean_size": 63.4}, "one-shot HSE06 against r²SCAN+rVV10": {"on_each_member's_sign": {"agree": 2, "disagree": 0}, "on_each_pair's_order": {"agree": 0, "disagree": 0, "too_close_to_tell": 1}, "mean_difference": 0.322, "mean_absolute_difference_as_percent_of_the_mean_size": 12.2, "mean_absolute_difference_in_changes_between_members_as_percent_of_their_mean_size": 80.6}, "HSE06 against r²SCAN+rVV10": {"on_each_member's_sign": {"agree": 2, "disagree": 0}, "on_each_pair's_order": {"agree": 0, "disagree": 0, "too_close_to_tell": 1}, "mean_difference": 0.322, "mean_absolute_difference_as_percent_of_the_mean_size": 12.2, "mean_absolute_difference_in_changes_between_members_as_percent_of_their_mean_size": 82.8}}}, {"quantity": "the mean surface stress, in N/m", "methods_and_checks": ["Single points, in VASP unless another code is named, on r²SCAN+rVV10 structures that the learned potential PET-MAD searched, at 0 K with static nuclei. One-shot HSE06 is HSE06's energy and levels on r²SCAN+rVV10's orbitals, without self-consistency. It hasn't been checked against measurements. A search with twice the effort, from another seed, found a lower form, by over 0.02 J/m², in 3 of 34 films with an ending or moved ions that keep their phase. The largest gain was 0.09 J/m², or 8% of their mean surface energy. The records give the forms so found, but a film with no such start may have missed as much."], "members": [{"member": "n = 1", "note": "The bare film that its change counts from is only metastable, 0.37 J/m² over one that has left the phase, in r²SCAN+rVV10.", "r²SCAN+rVV10": -1.36}, {"member": "n = 2", "note": "It lies on another cut of the crystal than the one that breaks the fewest bonds, on which it ended higher or left its phase. Like films may lie on either cut, and a difference between them can be mainly due to that. The bare film that its change counts from lies on another cut of the crystal, so that change includes rearranging the film from one cut to the other. The bare film that its change counts from is only metastable, 0.37 J/m² over one that has left the phase, in r²SCAN+rVV10.", "r²SCAN+rVV10": -0.38}]}]}